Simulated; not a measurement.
{"formula": "La3Y2Se6", "space_group": "R-3m", "property": "optical response and colour of a metal", "method": {"name": "r²SCAN+rVV10", "program": "dft", "known_error": "In our tests on 21 metals, its reflectance near 633 nm missed the measured one by 4 percentage points in the median, but by 19 to 28 in copper, TiN and AuAl₂, and in an earlier test by 38 in VN."}, "notes": ["The spectrum is that of independent particles, without local fields or spin–orbit coupling. The free electrons' damping isn't calculated, but taken as 0.1 eV. The transitions between bands are smeared by 0.1 eV, and their lifetimes, which would smooth peaks and dips, are left out.", "A reflectance is a flat surface's at normal incidence, and the colour is that of its mirror reflection in daylight. They and ε are means over polarisations. The film is free-standing and has that mean ε, and the sunlight is AM1.5G. The sphere is far smaller than the wavelength, and a value for a range is a mean over photon energy. The dip is the lowest clear local minimum from 390 to 750 nm, and its place is only rough.", "Local fields would change ε most for light polarised perpendicular to its layers. r²SCAN+rVV10 misplaces the f levels of La, so the transitions from or to them are unreliable.", "The lowest plasmon is taken as the first energy at which ε₁ rises through zero with an ε₂ under 2, or under 5 if that zero is sharp. The strongest peak of energy loss can lie far higher."], "caution": "Some of these results are doubtful; see the notes after them.", "values": {"unscreened_plasma_energy_of_free_electrons_eV": 2.98, "least_unscreened_plasma_energy_over_polarisations_eV": 0.26, "polarisation_of_plasmon_and_onset": "across c", "lowest_plasmon_eV": 1.54, "interband_onset_eV": null, "width_of_clear_window_above_plasmon_eV": 0.0, "reflectance_percent": {"450 nm": 19, "550 nm": 18, "633 nm": 13, "650 nm": 12}, "permittivity_at_633_nm": {"ε1": 3.7, "ε2": 2.0}, "dip_in_reflectance": {"wavelength_nm": 700, "reflectance_percent": 7}, "interband_ε2": {"0.5 eV": 7.9, "0.75 eV": 35, "1 eV": 15, "1.25 eV": 1.4, "1.5 eV": 1.1, "2 eV": 2.1, "3 eV": 3.3, "5 eV": 7.9}, "colour_CIELAB": {"L*": 49, "a*": -5, "b*": -3, "C*": 6}, "sunlight_absorbed_by_an_opaque_piece_percent": 60, "daylight_through_a_10_nm_film_percent": 73, "width_of_hyperbolic_range_eV": 0.36, "absorption_of_a_small_sphere_in_water_um2_per_um3": {"400 to 700 nm": 10, "700 to 1350 nm": 24}, "mean_interband_ε2_from_800_to_2500_nm": 14}, "structure": {"cell": {"a": 4.2, "c": 61.075}, "sites": [["La", "3a", 0, 0, 0], ["La", "6c", 0, 0, 0.2749], ["Y", "6c", 0, 0, 0.4526], ["Se", "6c", 0, 0, 0.0895], ["Se", "6c", 0, 0, 0.1925], ["Se", "6c", 0, 0, 0.363]], "relaxed_in": "r²SCAN+rVV10", "starting_structure": "a calculated one from the Alexandria database"}, "ground_state": {"method": "r²SCAN+rVV10", "program": "dft", "energy_above_hull_meV_per_atom": 74, "magnetic_order": "none"}, "notes_on_the_results": {"notes": ["The free electrons' plasma energy is 2.98 eV (3.6 across c and 0.3 along c). The plasmon is given for light polarised across c, where the crystal conducts best. With the transitions between bands, the lowest plasmon lies at 1.54 eV, where that polarisation's ε₁ rises through zero and ε₂, with the free electrons' part, is 1.4. By axis, the lowest plasmons are: 1.54 eV across c and 1.71 eV along c.", "Up to 8 eV, the mean ε₂ of the transitions between bands has local peaks of 36 at 0.8 eV and 8.1 at 5.3 eV. For light polarised across c, the ε₂ of the transitions between bands is already over 1 at 0.3 eV, the lowest energy that is looked at, so no onset is given. It is over 1 at the plasmon, so no clear window, in which it would stay under 1, opens there.", "At 633 nm, depending on the polarisation, it reflects 15% across c and 11% along c, a contrast of 4 points.", "Between 0.5 and 5 eV, a small sphere of it in water absorbs with its most prominent peak at 1.48 eV, where its cross-section for each volume is 59 μm² per μm³ and ε is −3.6 + 1.2i for the polarisation that absorbs most. The sphere's plasmon needs ε₁ near −3.5 and a small ε₂.", "From 0.3 eV, the lowest energy that is looked at, to 0.66 eV the crystal is hyperbolic: ε₁ is negative for one polarisation and positive for another, and in both larger in size than ε₂. The loss matters least at 0.47 eV, where ε is −54 + 20i across c and 55 + 5.9i along c. Its upper end is set by the positive ε₁, and just beyond it ε is 59 + 64i along c.", "Along the direction that has next to no free electrons, ε₁ is negative near 1.1 eV, just above a strong transition between bands. Local fields would move that resonance up, and its lifetime, which the smearing here gives no far tail, would weaken it. So a contrast, a colour or a hyperbolic range that rests on it is unreliable."]}, "run_times": {"this_property": ["r²SCAN+rVV10 single point with independent-particle optics (11 atoms, 256 k-points, 207 bands, k·p interpolation between the k-points): 3.5 min on 4 vCPUs (Intel Xeon)."]}}